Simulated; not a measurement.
{"formula": "NaAcBe2H8", "space_group": "P-3", "property": "relaxed structure and formation energy", "method": {"name": "r²SCAN", "program": "dft", "known_error": "On compounds other than oxides and halides in our tests, it missed measured formation enthalpies by 0.06 eV per atom and volumes by 1.6% on average."}, "notes": ["A learned potential took the relaxation's first steps, and DFT finished it. No distortion of lower symmetry was looked for, except any that an order of spins or orbitals brings, so the crystal may be unstable against one.", "The values with spin–orbit coupling rest on a further run, with no atom moved. All the others leave it out.", "The hull is built from a list of measured and predicted phases of these elements, in the same method. Most of those were relaxed by a learned potential and then loosely by DFT, which in a few left the potential's cell as it was.", "The formation energy leaves out zero-point energy, which matters with so much hydrogen.", "A label such as H1 counts that element's sites, in the structure's order.", "The formation energy is relative to bcc Na, fcc Ac, hcp Be and H₂ molecules.", "Our list of phases has no other structure of this formula, so none was compared.", "Actinium has no stable isotope, so this crystal is radioactive.", "The gap in r²SCAN is typically 20 to 30% too narrow, by our tests.", "With spin–orbit coupling a gap in r²SCAN is usually too narrow, so it needn't be nearer the real one than the gap without."], "values": {"formation_energy_eV_per_atom": -0.375, "energy_above_hull_meV_per_atom": 15, "cohesive_energy_eV_per_atom": 2.95, "band_gap_eV": 4.36, "gap_is_direct": false, "least_direct_gap_eV": 4.4, "density_g_per_cm3": 3.27, "volume_Å3_per_atom": 11.68, "magnetic_order": "none", "formation_energy_with_spin_orbit_eV_per_atom": -0.373, "band_gap_with_spin_orbit_eV": 4.25, "least_direct_gap_with_spin_orbit_eV": 4.28, "dimensions_of_bonding": 3, "is_polar": false, "nearest_neighbours_Å": {"Be–H": 1.41, "Na–H": 2.26, "Ac–H": 2.52}, "neighbours": {"Na": "6 H at 2.26 Å", "Ac": "12 H (6 at 2.52 and 6 at 2.70 Å) [AcH₁₂ cuboctahedron]", "Be": "4 H (3 at 1.41 and 1 at 1.49 Å) [BeH₄ tetrahedron, angles 103 to 115°]", "H1": "1 Be at 1.49 Å and 3 Ac at 2.70 Å", "H2": "1 Be at 1.41 Å, 1 Na at 2.26 Å and 1 Ac at 2.52 Å"}, "shortest_distances_of_other_pairs_Å": {"Ac–Be": 3.19, "Na–Be": 3.36, "Na–Ac": 3.72}, "lowest_mixture_of_other_formulas": [{"formula": "AcBeH5", "space_group": "R-3c", "share_of_atoms": 0.583, "formation_energy_eV_per_atom": -0.481, "structure_is_by_analogy": true}, {"formula": "NaBeH3", "space_group": "P2_12_12_1", "share_of_atoms": 0.417, "formation_energy_eV_per_atom": -0.262, "structure_is_from": "our own calculations"}], "energy_above_that_mixture_meV_per_atom": 15}, "structure": {"cell": {"a": 4.667, "c": 7.432}, "sites": [["Na", "1a", 0, 0, 0], ["Ac", "1b", 0, 0, 0.5], ["Be", "2d", "1/3", "2/3", 0.2709], ["H", "2d", "1/3", "2/3", 0.4716], ["H", "6g", 0.0687, 0.3493, 0.2274]], "relaxed_in": "r²SCAN", "before_relaxation": {"source": "a calculated one from the Alexandria database", "space_group": "P-3", "cell": {"a": 4.624, "c": 7.431}, "sites": [["Na", "1a", 0, 0, 0], ["Ac", "1b", 0, 0, 0.5], ["Be", "2d", "1/3", "2/3", 0.2717], ["H", "2d", "1/3", "2/3", 0.4722], ["H", "6g", 0.0607, 0.349, 0.2273]]}}, "notes_on_the_results": {"notes": ["Through its 6 H, Na shares faces with 2 Ac, and corners with 6 Be. Through its 12 H, Ac shares faces with 2 Na, and edges with 6 Ac and 6 Be. Through its 4 H, Be shares edges with 3 Ac, and corners with 3 Na.", "No moments survive from a start with parallel spins.", "The band gap is indirect, from Γ to a point near k = (0.09, −0.04, 0.49). The least direct gap lies at A. Here k is in the reciprocal axes of the conventional cell."]}, "run_times": {"relaxation_and_ground_state": ["The learned potential PET-MAD, first guess at the structure, which DFT may not use (12 atoms): 17 s on 4 vCPUs (AMD EPYC).", "r²SCAN single point, 3 runs (12 atoms): from 6 s (48 k-points) to 24 s (75 k-points, spin-polarised) on 4 vCPUs (Intel Xeon), summing to 42 s.", "r²SCAN relaxation (12 atoms, 75 k-points, 9 steps): 51 s on 4 vCPUs (Intel Xeon).", "r²SCAN single point with band energies, 3 runs (12 atoms, 75 k-points): from 8 s (bands at 43 k-points) to 15 s (bands at 88 k-points) on 4 vCPUs (Intel Xeon), summing to 31 s.", "r²SCAN+SOC single point with band energies, 2 runs (12 atoms, 48 k-points): 7 s (bands at 11 k-points) and 19 s (with a search for the band edges over many further k-points) on 16 vCPUs (AMD EPYC).", "Together these used 16 vCPU-minutes."]}}